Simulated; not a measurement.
{"material": "amorphous SiO₂/largely crystalline HfO₂ with an oxide layer of 50% W and 50% Zr, at 10.9×10¹⁴ cations/cm²", "family": "thinner and thicker dipole layers between amorphous silica and largely crystalline hafnia", "design": {"dopant": "Zr", "codopant": "W", "share": 50, "cations": 12}, "added_cations_1e14_per_cm2": {"W": 5.44, "Zr": 5.44}, "method": "Learned potentials made this structure. NEP89 quenched the two films, and PET-MAD relaxed them, and then, with every mass set to 25 u, melted the middle of the stack at 5000 K, held it at 3200 K for 4.5 ps, cooled it to 1400 K in 9 ps and then to 100 K, and relaxed it. r²SCAN at 500 eV (PAW, Γ point, dipole correction) then relaxed it for up to 12 steps, towards 0.12 eV/Å. Atoms tagged 0 stayed where the potentials put them, and those tagged 2 moved as one body. The undoped stacks' and crystalline oxides' values were calculated beforehand in the DFT code, with the same PAW files. A threshold shift is the vacuum step of a blank, which is the same stack with a layer of HfO₂, less this stack's. The blank's layer has as many cations as this one. What HSE06 adds to the blank is taken from a blank with eight. No cell was tested for whether bonds still join the silica to the hafnia.", "check_against_measurements": "At this dose the method failed its check. With La, Al and Y, mean shifts from the blank were 0.37 V off, where predicting no shift gives 0.29, though the three came out in the measured order. From the stack with no layer, which wasn't the check's zero, they were 0.20 V off. The measured values were interpolated or scaled from other doses, and the other elements and quantities are unchecked at this one. No measured shift was compared for W. No measured shift was compared for Zr.", "limits": "There is no silicon channel, gate metal or fixed charge, and the layer was put at the interface by hand. The potentials have no explicit long-range electrostatics. PET-MAD's energies favour large dipoles more than r²SCAN's do, so it probably exaggerates differences between layers. The slab's free faces can set its gap. The melt's height is fixed by an assumed volume for each oxide, which the added thickness mostly repeats.", "note": "This is one small glass. Its step scatters from glass to glass by 0.6 to 1.2 V, depending on the layer, so only the mean of many is a prediction. A state's shares are as the DFT code divides it among the atoms, and another division would give other shares.", "zero_of_the_shifts": "The blank only adds HfO₂ to HfO₂, which should shift nothing, yet its vacuum step lies 0.41 ± 0.05 V from that of the stack with no layer, for an unknown cause. So the zero of these shifts is unsure by about that much, and those from the blank were mostly more negative than the measured ones. This layer's mean shift is negative from the blank and positive from the stack with no layer, so the calculation doesn't show which way it moves a threshold.", "threshold_shift_of_all_cells_V": {"mean": -0.16, "standard_error": 0.068, "cells": 128, "mean_from_the_stack_with_no_layer": 0.25}, "r2SCAN": {"vacuum_step_hafnia_less_silica_eV": -1.185, "slab_gap_eV": 3.159, "highest_filled_state_shares": {"O": 0.96, "Si": 0.0, "Hf": 0.04, "Zr": 0.0, "W": 0.0}, "lowest_empty_state_shares": {"O": 0.39, "Si": 0.0, "Hf": 0.04, "Zr": 0.02, "W": 0.55}, "threshold_shift_V": -0.608, "largest_force_left_eV_per_angstrom": 0.69, "dopants": {"W": {"effective_coordination_number": 4.68, "oxygen_bond_angstrom": 1.848, "share_of_its_oxygens_on_Si": 0.1, "share_of_its_oxygens_on_Hf": 0.41}, "Zr": {"effective_coordination_number": 4.99, "oxygen_bond_angstrom": 2.049, "share_of_its_oxygens_on_Si": 0.24, "share_of_its_oxygens_on_Hf": 0.2}}, "Si_O_Si_bridges": 44, "oxygens_on_one_Si": 8, "O_O_bonds": 0}, "structure_from_the_learned_potentials": {"cell_angstrom": [10.5, 10.5, 32.0], "elements": "O O O O O O Si Si Si O O O Si O Si Si Si Si O O O O O Si O O O Si O O Si O O O Si O O O Si O O Si O O O O O Si Si O Si O O O O O Si O O Si O Si O Si Si Si O O Si O O O O Hf Hf O Hf Hf O O Hf O O O Hf O O O O O O O Hf O Hf O O O O O Hf Hf O O O Hf Hf Hf O Hf O Hf O O O Hf O Hf O O O O O Hf O O O O O Hf O O Hf O Hf O O O Hf O O Hf Hf O O O O O O O O Zr O W O O O Zr Zr O O W O O O O O O W O O Zr O O O Zr O O W O O W W O Zr O", "tags": "110011000000110100011000011101011011011011000001000010111000010101010111122221121222212121222121212221222112111121121212212111122212111111112212111111111111111111111111111111111111111111", "positions_angstrom": [[1.075, 2.548, 14.442], [3.269, 5.072, 10.763], [2.245, 6.961, 6.2], [9.739, 0.756, 5.414], [10.413, 1.522, 10.736], [6.456, 10.122, 10.698], [4.377, 3.445, 6.982], [8.325, 4.834, 6.762], [2.793, 5.748, 7.129], [3.972, 4.904, 6.35], [1.731, 2.239, 9.052], [9.006, 8.667, 5.742], [3.879, 1.66, 11.637], [4.434, 8.441, 13.468], [6.05, 4.673, 8.99], [7.41, 0.26, 11.834], [5.438, 9.182, 6.818], [8.047, 7.608, 6.539], [8.058, 1.578, 7.185], [2.324, 2.118, 11.569], [3.696, 7.577, 10.99], [2.16, 9.079, 7.951], [0.265, 2.458, 6.99], [9.608, 6.411, 8.773], [4.755, 3.789, 8.542], [6.896, 3.945, 10.173], [0.163, 5.704, 12.539], [10.41, 10.47, 11.218], [3.973, 8.956, 6.143], [8.96, 3.852, 11.782], [6.451, 1.424, 7.062], [7.26, 1.893, 11.828], [0.959, 5.402, 15.067], [10.213, 9.863, 7.621], [10.066, 4.907, 11.313], [0.71, 4.04, 10.591], [1.187, 9.284, 5.544], [5.513, 6.05, 9.66], [3.862, 4.525, 12.185], [9.506, 5.06, 7.875], [9.425, 6.008, 10.308], [0.808, 6.452, 13.802], [5.422, 9.258, 8.461], [1.712, 4.614, 7.601], [3.032, 2.526, 6.868], [6.487, 8.022, 6.412], [5.645, 2.652, 6.35], [3.928, 6.34, 9.938], [9.346, 2.083, 6.324], [3.34, 6.514, 8.441], [2.411, 8.58, 6.415], [6.914, 4.845, 7.609], [7.077, 10.254, 13.319], [8.411, 7.38, 8.148], [0.54, 9.497, 10.08], [8.856, 10.159, 11.455], [1.164, 2.5, 10.519], [0.404, 7.352, 8.544], [8.251, 6.157, 5.825], [1.647, 2.975, 7.623], [6.047, 0.08, 6.259], [3.703, 7.304, 12.623], [5.942, 1.275, 8.595], [7.402, 3.488, 11.644], [10.173, 9.781, 6.0], [5.45, 0.044, 9.522], [8.738, 3.546, 5.841], [4.193, 0.736, 10.326], [0.667, 8.96, 8.565], [4.643, 3.138, 11.814], [0.713, 10.365, 12.6], [4.183, 0.843, 12.977], [3.835, 5.017, 21.356], [2.038, 4.214, 25.054], [9.035, 4.208, 25.06], [0.286, 0.072, 24.762], [0.291, 6.797, 26.155], [7.222, 4.576, 22.103], [2.139, 9.26, 22.985], [7.289, 5.323, 24.775], [7.265, 8.076, 22.322], [7.289, 0.074, 24.769], [5.54, 5.654, 26.586], [0.27, 2.794, 24.571], [3.787, 1.544, 26.155], [9.056, 4.389, 22.983], [2.036, 0.404, 26.572], [0.582, 4.399, 20.555], [5.535, 2.842, 26.539], [6.875, 1.014, 19.637], [2.046, 8.097, 26.518], [3.805, 8.046, 24.567], [0.282, 1.546, 26.154], [8.497, 4.865, 20.381], [3.796, 6.8, 26.154], [10.314, 1.831, 21.733], [9.042, 8.095, 26.532], [3.585, 2.552, 15.464], [2.042, 5.658, 26.578], [2.03, 2.844, 26.521], [5.541, 9.459, 25.05], [0.247, 3.58, 22.351], [9.038, 0.399, 26.58], [3.791, 0.074, 24.76], [5.546, 8.096, 26.53], [6.941, 0.821, 21.623], [5.16, 6.331, 20.227], [5.541, 4.208, 25.063], [10.148, 0.818, 18.998], [3.8, 9.942, 22.045], [3.779, 9.82, 20.068], [3.849, 2.965, 22.346], [5.533, 0.399, 26.578], [1.734, 2.221, 19.208], [1.618, 6.496, 22.577], [7.285, 1.546, 26.162], [5.529, 3.869, 23.012], [9.037, 9.458, 25.053], [3.757, 7.333, 18.864], [9.044, 5.652, 26.584], [3.795, 2.795, 24.574], [2.139, 3.891, 22.998], [3.793, 5.321, 24.77], [0.4, 8.003, 22.282], [6.851, 7.586, 20.29], [2.632, 1.31, 21.771], [0.564, 9.45, 20.972], [9.029, 2.842, 26.538], [7.283, 2.792, 24.577], [2.039, 9.463, 25.047], [5.045, 1.285, 22.073], [0.288, 5.32, 24.769], [3.501, 6.403, 22.757], [10.477, 7.015, 20.373], [0.986, 0.77, 20.626], [7.616, 2.642, 21.454], [6.525, 2.652, 17.701], [5.646, 9.435, 22.86], [6.239, 0.686, 17.611], [4.092, 7.755, 21.517], [0.285, 8.045, 24.569], [7.294, 6.799, 26.161], [7.434, 3.143, 19.364], [7.295, 8.044, 24.572], [8.04, 0.095, 16.929], [9.039, 7.36, 22.604], [6.815, 4.424, 12.906], [6.09, 4.419, 20.226], [0.08, 8.127, 17.054], [10.238, 7.421, 14.5], [8.667, 8.882, 18.919], [9.902, 9.9, 17.46], [5.894, 10.365, 15.666], [2.355, 3.715, 15.17], [2.384, 10.243, 15.072], [4.625, 5.899, 12.752], [6.122, 6.299, 22.287], [4.242, 10.114, 14.502], [4.339, 6.516, 16.948], [6.033, 9.054, 18.209], [8.673, 6.268, 18.23], [7.376, 7.808, 18.349], [1.8, 9.622, 18.252], [8.336, 5.355, 15.19], [0.532, 5.589, 17.995], [5.949, 6.302, 18.239], [2.221, 7.082, 13.26], [3.215, 5.078, 16.293], [0.424, 2.372, 18.003], [9.6, 10.04, 15.096], [9.409, 3.332, 18.469], [0.758, 0.543, 14.464], [4.194, 0.345, 17.688], [0.378, 1.098, 16.651], [1.272, 3.431, 16.832], [9.957, 6.467, 16.337], [3.841, 8.411, 16.551], [2.843, 4.268, 13.421], [3.498, 9.275, 18.296], [7.307, 7.453, 13.768], [5.653, 5.931, 15.405], [10.061, 5.558, 19.519], [6.95, 5.79, 14.202], [7.796, 7.888, 16.491], [7.701, 9.472, 15.042], [8.171, 9.885, 22.154]]}, "structure_after_r2SCAN": {"cell_angstrom": [10.5, 10.5, 32.0], "elements": "O O O O O O Si Si Si O O O Si O Si Si Si Si O O O O O Si O O O Si O O Si O O O Si O O O Si O O Si O O O O O Si Si O Si O O O O O Si O O Si O Si O Si Si Si O O Si O O O O Hf Hf O Hf Hf O O Hf O O O Hf O O O O O O O Hf O Hf O O O O O Hf Hf O O O Hf Hf Hf O Hf O Hf O O O Hf O Hf O O O O O Hf O O O O O Hf O O Hf O Hf O O O Hf O O Hf Hf O O O O O O O O Zr O W O O O Zr Zr O O W O O O O O O W O O Zr O O O Zr O O W O O W W O Zr O", "tags": "110011000000110100011000011101011011011011000001000010111000010101010111122221121222212121222121212221222112111121121212212111122212111111112212111111111111111111111111111111111111111111", "positions_angstrom": [[0.962, 2.198, 14.394], [3.203, 4.974, 10.716], [2.245, 6.961, 6.2], [9.739, 0.756, 5.414], [10.266, 1.503, 10.596], [6.143, 10.137, 10.792], [4.377, 3.445, 6.982], [8.325, 4.834, 6.762], [2.793, 5.748, 7.129], [3.972, 4.904, 6.35], [1.731, 2.239, 9.052], [9.006, 8.667, 5.742], [3.729, 1.547, 11.455], [4.485, 8.293, 13.43], [6.05, 4.673, 8.99], [7.363, 0.166, 11.683], [5.438, 9.182, 6.818], [8.047, 7.608, 6.539], [8.058, 1.578, 7.185], [2.166, 1.974, 11.548], [3.634, 7.458, 11.032], [2.16, 9.079, 7.951], [0.265, 2.458, 6.99], [9.608, 6.411, 8.773], [4.755, 3.789, 8.542], [6.916, 3.9, 10.132], [0.287, 5.588, 12.48], [10.2, 10.444, 11.034], [3.973, 8.956, 6.143], [8.924, 3.877, 11.817], [6.451, 1.424, 7.062], [7.312, 1.8, 11.744], [0.992, 4.989, 15.017], [10.213, 9.863, 7.621], [10.054, 4.878, 11.281], [0.626, 3.98, 10.502], [1.187, 9.284, 5.544], [5.487, 6.01, 9.705], [3.802, 4.361, 12.111], [9.506, 5.06, 7.875], [9.42, 6.014, 10.312], [0.91, 6.154, 13.846], [5.422, 9.258, 8.461], [1.712, 4.614, 7.601], [3.032, 2.526, 6.868], [6.487, 8.022, 6.412], [5.645, 2.652, 6.35], [3.887, 6.268, 9.944], [9.346, 2.083, 6.324], [3.34, 6.514, 8.441], [2.411, 8.58, 6.415], [6.914, 4.845, 7.609], [7.374, 10.1, 13.186], [8.411, 7.38, 8.148], [0.582, 9.503, 10.066], [8.649, 10.083, 10.903], [1.056, 2.438, 10.471], [0.404, 7.352, 8.544], [8.251, 6.157, 5.825], [1.647, 2.975, 7.623], [6.047, 0.08, 6.259], [3.731, 7.128, 12.646], [5.942, 1.275, 8.595], [7.41, 3.39, 11.582], [10.173, 9.781, 6.0], [5.336, 0.052, 9.47], [8.738, 3.546, 5.841], [3.974, 0.715, 10.081], [0.667, 8.96, 8.565], [4.544, 2.982, 11.641], [0.223, 10.289, 12.527], [4.123, 0.638, 12.707], [3.923, 4.109, 21.451], [2.099, 3.027, 25.017], [9.096, 3.021, 25.023], [0.348, -1.114, 24.725], [0.353, 5.611, 26.118], [7.247, 3.697, 22.0], [2.262, 8.12, 22.924], [7.351, 4.136, 24.738], [7.228, 7.411, 22.17], [7.351, -1.113, 24.732], [5.602, 4.467, 26.549], [0.332, 1.608, 24.534], [3.849, 0.358, 26.118], [9.047, 3.547, 22.907], [2.098, -0.782, 26.535], [0.538, 3.828, 20.359], [5.596, 1.655, 26.502], [6.588, 0.616, 19.239], [2.108, 6.911, 26.481], [3.867, 6.86, 24.53], [0.344, 0.359, 26.117], [8.382, 4.292, 20.189], [3.858, 5.613, 26.117], [10.567, 1.32, 21.605], [9.103, 6.908, 26.495], [3.533, 2.001, 15.157], [2.104, 4.471, 26.541], [2.091, 1.658, 26.484], [5.603, 8.273, 25.013], [0.358, 3.083, 22.199], [9.099, -0.787, 26.543], [3.852, -1.113, 24.723], [5.608, 6.909, 26.493], [6.846, 0.235, 21.158], [5.188, 5.553, 20.166], [5.602, 3.022, 25.026], [10.101, 0.262, 18.904], [3.891, 8.978, 21.979], [4.409, 8.958, 20.055], [3.904, 1.993, 22.322], [5.594, -0.788, 26.541], [1.753, 1.614, 19.131], [1.444, 5.437, 22.38], [7.347, 0.359, 26.125], [5.655, 2.846, 22.912], [9.098, 8.272, 25.016], [3.794, 6.607, 18.865], [9.106, 4.465, 26.547], [3.857, 1.608, 24.536], [2.214, 2.885, 22.951], [3.855, 4.135, 24.733], [0.462, 7.241, 22.254], [6.771, 6.954, 20.109], [2.765, 0.302, 21.591], [0.517, 8.835, 21.13], [9.09, 1.656, 26.501], [7.345, 1.606, 24.54], [2.101, 8.277, 25.01], [5.123, 0.316, 22.138], [0.349, 4.134, 24.732], [3.334, 5.488, 22.733], [10.24, 6.398, 20.422], [1.02, 0.034, 20.482], [7.807, 1.939, 21.054], [6.506, 2.271, 17.304], [5.605, 8.33, 22.901], [6.019, 0.365, 17.285], [4.044, 6.79, 21.481], [0.347, 6.858, 24.532], [7.355, 5.613, 26.124], [7.373, 2.633, 19.045], [7.357, 6.857, 24.535], [7.823, -0.343, 16.783], [9.105, 7.436, 22.878], [6.706, 4.192, 12.86], [5.994, 3.631, 20.051], [0.119, 7.748, 17.143], [10.337, 7.103, 14.559], [8.492, 8.41, 18.84], [9.655, 9.408, 17.345], [5.727, 10.024, 15.399], [2.331, 3.262, 15.053], [2.185, 9.819, 14.776], [4.598, 5.695, 12.713], [6.386, 5.496, 22.045], [4.036, 10.031, 14.289], [4.271, 5.97, 16.952], [5.902, 8.386, 17.874], [8.632, 5.775, 18.083], [7.294, 7.257, 18.217], [1.978, 9.092, 18.822], [8.334, 5.025, 15.076], [0.488, 5.115, 17.918], [5.972, 5.653, 18.109], [2.315, 6.843, 13.388], [3.261, 4.471, 16.197], [0.453, 1.832, 17.934], [9.484, 9.556, 15.105], [9.43, 2.824, 18.313], [0.528, 0.184, 14.416], [4.097, -0.217, 17.69], [0.334, 0.56, 16.59], [1.368, 2.878, 16.799], [9.966, 6.13, 16.314], [3.554, 7.811, 16.657], [2.828, 3.964, 13.356], [3.61, 8.663, 18.363], [7.291, 7.17, 13.66], [5.626, 5.67, 15.338], [9.964, 4.983, 19.407], [6.93, 5.52, 14.157], [7.926, 7.5, 16.381], [7.563, 9.092, 14.887], [7.805, 9.16, 21.427]]}, "run_times": ["melt and quench of 2 cells with the learned potential PET-MAD, 64 runs (186 atoms): 4,592 to 6,851 s each on 4 vCPUs (AMD EPYC).", "r²SCAN relaxation, 128 runs (186 atoms): 148 to 1,033 s each on 16 vCPUs (AMD EPYC, Intel Xeon).", "HSE06 single point, 4 runs (186 atoms): 611 to 1,264 s each on 16 vCPUs (AMD EPYC, Intel Xeon)."]}